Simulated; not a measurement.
{"formula": "Ca3Rh6Ge5", "space_group": "Pmmn", "property": "Bader charges", "method": {"name": "r²SCAN, with Bader's analysis of the density", "program": "our DFT code", "known_error": "In our tests on over 100 crystals, our DFT code's and VASP's mean charges of an element differed by 0.01 e in the median, and by about 0.3 e at most, in perchlorates, where our DFT code's match a calculation with all the electrons."}, "notes": ["Sites are numbered by element in the order of the structure's list, and are given only where an element's atoms differ by 0.05 e or more.", "A Bader charge is not an oxidation state: in a salt it's usually smaller, and in an alloy it also counts how the atoms share the space.", "Our own script averages the atoms' charges, and gives any maximum of the density on a bond between two like atoms of a non-metal or metalloid to those atoms.", "Electrons between the atoms, as in an electride, count as an atom's unless the density has a maximum there."], "structure": {"origin_choice": 2, "cell": {"a": 4.021, "b": 12.747, "c": 9.801}, "sites": [["Ca", "2a", 0.25, 0.25, 0.2439], ["Ca", "4e", 0.25, 0.5946, 0.2484], ["Rh", "2b", 0.25, 0.75, 0.0066], ["Rh", "2b", 0.25, 0.75, 0.5241], ["Rh", "4e", 0.25, 0.0809, 0.4919], ["Rh", "4e", 0.25, 0.5509, 0.9015], ["Ge", "2a", 0.25, 0.25, 0.6076], ["Ge", "4e", 0.25, 0.1266, 0.9896], ["Ge", "4e", 0.25, 0.5759, 0.6503]], "relaxed_in": "r²SCAN", "starting_structure": "a calculated one from the Alexandria database"}, "values": {"mean_charges_e": {"Ca": 1.41, "Rh": -0.69, "Ge": -0.02}, "charges_of_unlike_sites_e": {"Rh1": -0.75, "Rh2": -0.67, "Rh3": -0.63, "Rh4": -0.71, "Ge1": -0.15, "Ge2": 0.01, "Ge3": 0.01}, "mean_basin_volumes_Å3": {"Ca": 13.1, "Rh": 20.2, "Ge": 18.1}}, "ground_state": {"method": "r²SCAN", "program": "our DFT code", "energy_above_hull_meV_per_atom": 33, "magnetic_order": "none"}, "run_times": {"this_property": ["Our DFT code, r²SCAN single point with Bader charges (28 atoms, 180 k-points): 24 s on 16 vCPUs (AMD EPYC)."]}}